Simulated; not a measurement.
{"formula": "InPu2Cl6", "space_group": "P-31m", "property": "effective masses", "method": {"name": "r²SCAN+rVV10 without spin–orbit coupling or phonons, as the bare bands' conductivity masses, averaged over each edge's carriers at 300 K", "program": "The DFT code and BoltzTraP2 26.3.1"}, "notes": ["A carrier's mass is the harmonic mean over directions.", "The distance to the next band is the least at one k-point, among the states within 0.1 eV of the edge.", "The masses are averaged over magnetic domains.", "A density-of-states mass is that of one band with both spins which would hold as many carriers.", "The moments are held in their order, which a real crystal may have lost at 300 K. Another order, even of nearly the same energy, can halve or double a heavy mass.", "Values are capped at 50 mₑ. A heavier mass is only rough, and the interpolation's noise can make it far too light.", "In reality an actinide's 5f bands are much changed by spin–orbit coupling and by correlation, which are left out, so the figures for any edge that is made of them are only a rough guide.", "The remaining notes are on the crystal's structure and ground state.", "A partly filled 5f shell has several states in r²SCAN, and a calculation can end in one that is up to 0.1 eV per atom above the lowest, with another gap and another ranking of the magnetic orders.", "r²SCAN puts the filled 5f levels of plutonium too high and the empty ones too low, so the real gap may be much wider than r²SCAN's, as it was by 1.5 to 2 eV in our tests of three dioxides.", "r²SCAN+rVV10 can choose the wrong magnetic order, or give one to a crystal that really has none."], "caution": "Some of these results are doubtful; see the notes after them.", "values": {"electron_mass_mₑ": 29, "electron_masses_by_direction_mₑ": {"in the ab plane": 21, "along c": "over 50"}, "electron_density_of_states_mass_mₑ": 13, "effective_density_of_conduction_states_at_300_K_per_cm3": 1.2e+21, "conduction_bottom_at": "L", "distance_to_the_next_conduction_band_of_its_spin_eV": 0.03, "distance_to_the_conduction_bottom_of_the_other_spin_eV": 1.2, "hole_mass_mₑ": 40, "hole_masses_by_direction_mₑ": {"in the ab plane": 33, "along c": "over 50"}, "hole_density_of_states_mass_mₑ": 12, "effective_density_of_valence_states_at_300_K_per_cm3": 1.1e+21, "valence_top_at": "M", "distance_to_the_next_valence_band_of_its_spin_eV": 0.33, "distance_to_the_valence_top_of_the_other_spin_eV": 2.48}, "structure": {"cell": {"a": 7.297, "c": 6.361}, "sites": [["In", "1a", 0, 0, 0], ["Pu", "2d", "1/3", "2/3", 0.5], ["Cl", "6k", 0.3684, 0, 0.2563]], "relaxed_in": "r²SCAN+rVV10", "starting_structure": "a calculated one from the Alexandria database"}, "ground_state": {"method": "r²SCAN+rVV10", "program": "dft", "energy_above_hull_meV_per_atom": 153, "magnetic_order": "ferromagnetic", "kind_of_order_is_decided_in_this_method": false}, "notes_on_the_results": {"notes": ["The conduction band comes within 0.02 eV of its bottom at M too.", "Electrons, whose edge lies at L: 20.9 mₑ in the ab plane and 120 along c, with a harmonic mean of 28.9. Their band comes within 0.02 eV of that edge at M, where the gap counts as direct. Their density-of-states mass, that of one band with both spins which would hold as many carriers as all their valleys do, is 13.3 mₑ. At the edge's own wavevector, the next band of its spin lies 0.26 eV higher. Among the states within 0.1 eV of the edge, that vertical distance falls to about 0.03 eV. The other spin's edge lies about 1.20 eV higher.", "Holes, whose edge lies at M: 33.2 mₑ in the ab plane and 65 along c, with a harmonic mean of 39.6. Their density-of-states mass, that of one band with both spins which would hold as many carriers as all their valleys do, is 12.5 mₑ. At the edge's own wavevector, the next band of its spin lies 0.41 eV lower. Among the states within 0.1 eV of the edge, that vertical distance falls to about 0.33 eV. The other spin's edge lies about 2.48 eV lower.", "The gap of these bands, 0.29 eV, is well under HSE06's, 0.68, so their edges may be other states than the real ones, or have other shapes.", "The remaining notes are on the crystal's structure and ground state.", "The ground state's moments on plutonium are the spins alone, without the orbital moments that spin–orbit coupling brings. The real moments on plutonium, and their order, may be quite different, or they may vanish.", "The magnetic order is undecided, since an order that lay near or below parallel spins in rougher runs has no final run on this structure.", "A distortion to a lower symmetry strains the crystal by up to 2.6% and shifts atoms by up to 0.07 Å, which is averaged out in the structure that is given."], "on_the_method": {"known_error": "We have no test on magnets or on bands as narrow as its electrons' and holes', whose masses depend strongly on the functional, and whose real carriers often hop as small polarons."}}, "run_times": {"this_property": ["r²SCAN+rVV10 single point with band energies, 4 runs (9 atoms, 120 k-points, spin-polarised): from 52 s (bands at 63 k-points) to 89 s (bands at 320 k-points) on 16 vCPUs (Intel Xeon), summing to 4.5 min.", "BoltzTraP2, band interpolation and Boltzmann transport (9 atoms, 8 bands, 199 irreducible k-points): 5 s on 4 vCPUs (AMD EPYC).", "Together these used 73 vCPU-minutes."]}}